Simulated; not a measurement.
{"material": "amorphous SiO₂/largely crystalline HfO₂ with an oxide layer of 75% Pm and 25% Mg", "family": "dipole layers between amorphous silica and largely crystalline hafnia", "design": {"dopant": "Pm", "codopant": "Mg", "share": 25}, "added_cations_1e14_per_cm2": {"Mg": 1.81, "Pm": 5.44}, "method": "Learned potentials made this structure. NEP89 quenched the two films, and PET-MAD relaxed them, and then, with every mass set to 25 u, melted the middle of the stack at 5000 K, held it at 3200 K for 4.5 ps, cooled it to 1400 K in 9 ps and then to 100 K, and relaxed it. r²SCAN in our DFT code at 500 eV (PAW, Γ point, dipole correction) then relaxed it for up to 12 steps, towards 0.12 eV/Å. Atoms tagged 0 stayed where the potentials put them, and those tagged 2 moved as one body. The undoped stacks' and crystalline oxides' values were calculated beforehand in our DFT code, with the same PAW files. A threshold shift is the vacuum step of a blank, which is the same stack with a layer of HfO₂, less this stack's. The learned potential is poor for open 4f shells, so it melted La in place of Pm, and only the DFT relaxation tells the two apart. There Pm is trivalent, with its 4f electrons held in the core, so their levels are left out of the gap.", "check_against_measurements": "This method missed its check: for six elements, differences between mean shifts were 0.32 V off, where 0.25 was allowed and predicting no change gives 0.44. That supports a large change's direction, and not its size. The other quantities are unchecked. No measured shift was compared for Pm.", "limits": "There is no silicon channel, gate metal or fixed charge, and the layer was put at the interface by hand. The potentials have no explicit long-range electrostatics. PET-MAD's energies favour large dipoles more than r²SCAN's do, so it probably exaggerates differences between layers. The slab's free faces can set its gap. The melt's height is fixed by an assumed volume for each oxide, which the added thickness mostly repeats.", "note": "This is one small glass. Its step scatters from glass to glass by 0.6 to 1.2 V, depending on the layer, so only the mean of many is a prediction. A state's shares are as our DFT code divides it among the atoms, and another division would give other shares.", "caution": "Some of these results are doubtful; see the notes after them.", "zero_of_the_shifts": "The blank only adds HfO₂ to HfO₂, which should shift nothing, yet its vacuum step lies 0.26 ± 0.05 V from that of the stack with no layer, for an unknown cause. So the zero of these shifts is unsure by about that much, and those from the blank were mostly more negative than the measured ones.", "threshold_shift_of_all_cells_V": {"mean": -0.619, "standard_error": 0.078, "cells": 128, "mean_from_the_stack_with_no_layer": -0.355}, "r2SCAN": {"vacuum_step_hafnia_less_silica_eV": -1.393, "slab_gap_eV": 4.218, "highest_filled_state_shares": {"O": 0.95, "Si": 0.0, "Hf": 0.02, "Pm": 0.02, "Mg": 0.0}, "lowest_empty_state_shares": {"O": 0.52, "Si": 0.02, "Hf": 0.36, "Pm": 0.1, "Mg": 0.01}, "threshold_shift_V": -0.284, "largest_force_left_eV_per_angstrom": 0.089, "dopants": {"Mg": {"effective_coordination_number": 4.17, "oxygen_bond_angstrom": 1.976, "share_of_its_oxygens_on_Si": 0.44, "share_of_its_oxygens_on_Hf": 0.67}, "Pm": {"effective_coordination_number": 4.92, "oxygen_bond_angstrom": 2.355, "share_of_its_oxygens_on_Si": 0.24, "share_of_its_oxygens_on_Hf": 0.8}}, "Si_O_Si_bridges": 43, "oxygens_on_one_Si": 10, "O_O_bonds": 0}, "structure_from_the_learned_potentials": {"cell_angstrom": [10.5, 10.5, 29.0], "elements": "O O O O Si O O Si Si Si O O Si O O O O Si Si O O O O O Si Si O Si O O O O O Si Si Si O Si Si Si Si O O O O O O Si O O O O O O O O O O Si Si Si O O Si O O Si O O O Si O O O Hf O O Hf O O O Hf O O Hf O Hf Hf O O O O Hf Hf Hf O O O Hf Hf O O O O O O O Hf Hf Hf Hf O O Hf Hf O O O O Hf O O Hf Hf O Hf O Hf O O O Hf O O O O O O Hf O O O O O O O Pm Pm Pm Mg O O O O O Pm Mg Pm Pm O O O O", "tags": "0100101111100111011011101001101010000000011100100110101000010000011011102121121212222122211211122112222222111111122211111211211212121212222212111111111111111111111", "positions_angstrom": [[6.782, 2.084, 7.403], [10.452, 8.003, 10.285], [2.41, 1.189, 8.201], [6.141, 0.869, 5.164], [0.751, 7.107, 11.416], [6.708, 7.78, 6.432], [4.761, 2.059, 11.899], [0.894, 2.531, 11.176], [10.377, 5.046, 9.687], [5.988, 7.269, 13.531], [2.152, 7.773, 11.838], [4.824, 8.987, 5.285], [7.979, 6.825, 6.85], [9.852, 4.171, 15.902], [4.873, 6.057, 9.686], [1.05, 5.73, 10.588], [10.348, 5.186, 8.085], [2.532, 0.369, 9.614], [8.946, 7.561, 9.777], [9.706, 1.882, 7.806], [1.412, 1.129, 10.533], [8.917, 0.138, 12.772], [9.001, 5.912, 10.178], [5.014, 4.557, 7.601], [5.322, 0.88, 10.932], [10.426, 5.354, 6.47], [1.465, 5.712, 6.018], [9.446, 1.571, 13.486], [2.146, 9.36, 9.22], [2.702, 5.34, 8.296], [0.086, 3.482, 10.111], [10.083, 3.88, 5.914], [10.336, 2.37, 12.376], [9.359, 0.531, 8.64], [7.016, 2.098, 5.791], [4.957, 0.007, 5.892], [5.346, 5.989, 5.342], [6.513, 0.741, 8.26], [1.21, 9.049, 7.924], [5.143, 7.518, 5.952], [9.977, 2.309, 6.26], [8.112, 8.686, 10.686], [6.403, 8.633, 14.22], [2.254, 3.983, 15.493], [9.336, 6.486, 5.975], [7.905, 10.429, 8.279], [2.874, 9.116, 13.989], [2.366, 6.455, 7.169], [0.948, 1.643, 5.925], [6.57, 0.056, 11.602], [6.039, 1.431, 9.617], [7.331, 5.355, 7.039], [4.654, 4.862, 16.434], [8.602, 1.874, 5.451], [3.944, 0.18, 10.412], [1.222, 7.476, 7.714], [6.362, 3.542, 5.39], [3.753, 7.246, 6.815], [2.174, 0.802, 6.605], [3.819, 3.357, 11.505], [5.979, 4.816, 6.32], [10.334, 9.829, 8.199], [5.356, 10.391, 7.489], [4.13, 4.898, 8.917], [1.809, 9.721, 6.576], [4.364, 4.594, 12.402], [3.07, 7.74, 13.18], [3.577, 0.885, 5.784], [9.095, 0.652, 10.273], [3.92, 3.6, 9.908], [8.187, 10.229, 11.325], [8.545, 7.534, 8.17], [7.636, 5.55, 22.01], [7.686, 1.75, 18.032], [2.384, 6.669, 22.306], [4.658, 2.789, 14.719], [1.666, 9.227, 19.176], [9.386, 1.418, 22.308], [9.471, 9.209, 19.61], [7.634, 8.076, 21.818], [8.974, 6.757, 15.554], [4.134, 4.085, 23.406], [4.126, 2.829, 21.823], [5.885, 8.042, 23.769], [2.384, 1.42, 22.308], [6.036, 1.712, 20.192], [5.886, 6.668, 22.301], [4.134, 9.335, 23.404], [2.387, 5.235, 23.836], [0.246, 1.428, 17.94], [0.221, 6.938, 17.717], [0.631, 8.076, 21.82], [7.745, 7.962, 19.752], [0.512, 7.679, 19.627], [2.225, 0.376, 18.268], [5.888, 5.234, 23.83], [0.632, 2.826, 21.825], [9.372, 4.08, 19.016], [5.752, 0.767, 18.37], [5.886, 1.418, 22.306], [9.385, 2.79, 23.778], [2.382, 8.042, 23.776], [5.884, 10.482, 23.833], [2.386, 10.484, 23.834], [4.134, 0.303, 22.014], [7.634, 2.826, 21.822], [2.599, 1.781, 16.729], [9.2, 5.523, 17.291], [7.757, 3.011, 19.701], [0.506, 2.829, 19.595], [5.851, 5.62, 18.023], [7.015, 6.547, 12.481], [7.112, 9.667, 18.669], [0.634, 9.331, 23.405], [7.635, 9.33, 23.403], [9.386, 10.481, 23.835], [2.17, 6.734, 20.197], [5.968, 7.022, 20.124], [7.748, 6.836, 18.069], [9.083, 0.191, 18.363], [9.303, 6.721, 20.235], [7.635, 0.301, 22.016], [0.743, 2.77, 16.137], [3.965, 4.79, 14.498], [9.384, 8.039, 23.772], [3.327, 3.725, 17.388], [5.796, 0.412, 16.323], [7.636, 4.084, 23.403], [2.246, 3.143, 11.87], [9.384, 5.233, 23.832], [4.819, 2.533, 18.024], [0.635, 4.083, 23.409], [2.174, 1.706, 19.939], [5.884, 2.794, 23.774], [4.095, 10.268, 18.693], [0.635, 0.3, 22.015], [0.637, 5.548, 22.016], [2.384, 2.793, 23.78], [9.387, 6.667, 22.303], [4.126, 8.078, 21.82], [9.387, 1.614, 20.15], [4.134, 5.552, 22.015], [7.323, 4.614, 16.954], [9.27, 9.646, 16.702], [5.643, 6.037, 14.529], [2.098, 9.761, 16.547], [0.555, 8.372, 15.763], [3.752, 0.45, 15.099], [8.869, 5.483, 13.682], [5.375, 6.045, 11.418], [5.233, 7.453, 17.47], [4.624, 7.536, 12.596], [6.434, 4.41, 19.624], [1.356, 3.788, 18.03], [2.769, 6.462, 14.143], [7.07, 8.516, 16.34], [4.732, 3.457, 20.022], [6.698, 2.719, 15.712], [3.916, 7.959, 19.356], [10.486, 1.431, 14.774], [10.377, 6.82, 12.765], [8.221, 2.544, 13.924], [3.994, 4.936, 18.877]]}, "structure_after_r2SCAN": {"cell_angstrom": [10.5, 10.5, 29.0], "elements": "O O O O Si O O Si Si Si O O Si O O O O Si Si O O O O O Si Si O Si O O O O O Si Si Si O Si Si Si Si O O O O O O Si O O O O O O O O O O Si Si Si O O Si O O Si O O O Si O O O Hf O O Hf O O O Hf O O Hf O Hf Hf O O O O Hf Hf Hf O O O Hf Hf O O O O O O O Hf Hf Hf Hf O O Hf Hf O O O O Hf O O Hf Hf O Hf O Hf O O O Hf O O O O O O Hf O O O O O O O Pm Pm Pm Mg O O O O O Pm Mg Pm Pm O O O O", "tags": "0100101111100111011011101001101010000000011100100110101000010000011011102121121212222122211211122112222222111111122211111211211212121212222212111111111111111111111", "positions_angstrom": [[6.782, 2.084, 7.403], [10.483, 7.988, 10.308], [2.41, 1.189, 8.201], [6.141, 0.869, 5.164], [0.845, 7.135, 11.436], [6.708, 7.78, 6.432], [4.727, 2.007, 11.865], [0.901, 2.539, 11.146], [10.416, 5.054, 9.684], [6.242, 7.172, 13.302], [2.284, 7.802, 11.712], [4.824, 8.987, 5.285], [7.979, 6.825, 6.85], [9.859, 4.155, 15.609], [4.872, 6.069, 9.649], [1.065, 5.722, 10.632], [10.348, 5.186, 8.085], [2.529, 0.356, 9.606], [8.983, 7.546, 9.778], [9.706, 1.882, 7.806], [1.427, 1.12, 10.549], [8.884, 0.166, 12.718], [9.036, 5.9, 10.172], [5.014, 4.557, 7.601], [5.31, 0.838, 10.899], [10.426, 5.354, 6.47], [1.465, 5.712, 6.018], [9.365, 1.613, 13.381], [2.137, 9.352, 9.215], [2.702, 5.34, 8.296], [0.155, 3.483, 10.044], [10.083, 3.88, 5.914], [10.275, 2.449, 12.297], [9.359, 0.531, 8.64], [7.016, 2.098, 5.791], [4.957, 0.007, 5.892], [5.346, 5.989, 5.342], [6.513, 0.741, 8.26], [1.21, 9.049, 7.924], [5.143, 7.518, 5.952], [9.977, 2.309, 6.26], [8.129, 8.655, 10.678], [6.881, 8.508, 13.84], [2.273, 4.056, 15.26], [9.336, 6.486, 5.975], [7.905, 10.429, 8.279], [3.496, 9.298, 13.501], [2.366, 6.455, 7.169], [0.948, 1.643, 5.925], [6.552, 0.01, 11.549], [6.032, 1.442, 9.609], [7.331, 5.355, 7.039], [4.731, 4.772, 16.232], [8.602, 1.874, 5.451], [3.949, 0.141, 10.362], [1.222, 7.476, 7.714], [6.362, 3.542, 5.39], [3.753, 7.246, 6.815], [2.174, 0.802, 6.605], [3.818, 3.323, 11.48], [5.979, 4.816, 6.32], [10.334, 9.829, 8.199], [5.356, 10.391, 7.489], [4.13, 4.898, 8.917], [1.809, 9.721, 6.576], [4.432, 4.56, 12.322], [3.384, 7.825, 12.918], [3.577, 0.885, 5.784], [9.09, 0.642, 10.264], [3.914, 3.583, 9.886], [8.168, 10.204, 11.299], [8.545, 7.534, 8.17], [7.586, 5.358, 21.635], [7.628, 1.592, 17.628], [2.334, 6.477, 21.931], [4.619, 2.799, 14.546], [1.662, 9.041, 18.795], [9.336, 1.225, 21.932], [9.438, 9.066, 19.218], [7.584, 7.884, 21.442], [8.848, 6.593, 15.309], [4.084, 3.893, 23.031], [4.076, 2.637, 21.448], [5.834, 7.85, 23.394], [2.334, 1.228, 21.933], [5.992, 1.496, 19.817], [5.836, 6.476, 21.926], [4.084, 9.142, 23.029], [2.337, 5.043, 23.461], [0.193, 1.257, 17.581], [0.168, 6.815, 17.359], [0.581, 7.883, 21.445], [7.714, 7.85, 19.396], [0.497, 7.528, 19.273], [2.124, 0.152, 17.777], [5.838, 5.041, 23.455], [0.582, 2.634, 21.45], [9.364, 3.919, 18.721], [5.689, 0.58, 17.999], [5.835, 1.226, 21.931], [9.335, 2.598, 23.403], [2.332, 7.85, 23.401], [5.834, 10.29, 23.458], [2.336, 10.292, 23.459], [4.084, 0.111, 21.639], [7.584, 2.634, 21.447], [2.559, 1.704, 16.38], [9.14, 5.383, 17.067], [7.704, 2.871, 19.298], [0.474, 2.6, 19.264], [5.805, 5.518, 17.873], [7.191, 6.194, 12.383], [7.051, 9.517, 18.299], [0.584, 9.139, 23.03], [7.585, 9.138, 23.028], [9.335, 10.288, 23.459], [2.158, 6.592, 19.82], [5.912, 6.871, 19.758], [7.678, 6.741, 17.715], [9.005, 0.035, 17.957], [9.256, 6.568, 19.843], [7.585, 0.109, 21.641], [0.753, 2.755, 15.886], [4.012, 4.911, 14.361], [9.334, 7.847, 23.397], [3.341, 3.605, 17.084], [5.761, 0.313, 15.94], [7.586, 3.892, 23.028], [2.246, 3.144, 11.873], [9.334, 5.041, 23.457], [4.848, 2.394, 17.658], [0.585, 3.89, 23.034], [2.132, 1.49, 19.561], [5.834, 2.601, 23.399], [4.019, 10.086, 18.227], [0.585, 0.107, 21.64], [0.587, 5.356, 21.641], [2.333, 2.601, 23.404], [9.337, 6.475, 21.928], [4.076, 7.886, 21.445], [9.3, 1.437, 19.778], [4.084, 5.36, 21.64], [7.31, 4.375, 16.909], [9.11, 9.433, 16.331], [5.728, 6.179, 14.484], [1.904, 9.638, 16.065], [0.284, 8.154, 15.436], [3.8, 0.562, 14.771], [9.027, 5.32, 13.518], [5.593, 5.824, 11.284], [5.124, 7.335, 17.25], [4.902, 7.414, 12.325], [6.352, 4.24, 19.447], [1.341, 3.633, 17.749], [2.978, 6.648, 13.978], [6.919, 8.302, 16.042], [4.686, 3.22, 19.676], [6.616, 2.652, 15.553], [3.867, 7.897, 19.064], [10.398, 1.42, 14.629], [10.542, 6.901, 12.848], [8.149, 2.612, 13.792], [3.947, 4.747, 18.62]]}, "notes_on_the_results": {"known_limit": "Where our DFT code holds a lanthanide's 4f shell in the core, it uses pslibrary's PAW files with an added f projector. That projector was set by agreement with VASP, so a repeat in VASP isn't wholly independent. "}, "run_times": ["melt and quench of 2 cells with the learned potential PET-MAD, 64 runs (163 atoms): 2,687 to 6,973 s each on 4 vCPUs (AMD EPYC, Intel Xeon).", "r²SCAN relaxation in our DFT code, 128 runs (163 atoms): 160 to 1,145 s each on 16 vCPUs (AMD EPYC, Intel Xeon).", "HSE06 single point in our DFT code, 4 runs (163 atoms): 549 to 961 s each on 16 vCPUs (AMD EPYC, Intel Xeon)."]}